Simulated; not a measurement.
{"formula": "Ti6Cr7", "space_group": "R-3m", "property": "plasma frequency and Fermi velocity", "method": {"name": "r²SCAN", "program": "The DFT code and BoltzTraP2 26.3.1", "known_error": "In our tests on 28 metals, its plasma frequencies missed the measured ones by 13% in the median and were mostly too high, most of all in the magnets Fe and FeSn, at 1.7 and 2.6 times the measured."}, "notes": ["BoltzTraP2 interpolated the bands from 319 irreducible k-points. The sums over the Fermi surface are at 300 K, without spin–orbit coupling. The plasma frequency is Drude's, unscreened. All electrons are taken to have one mean free path λ, which isn't calculated. Correlations that make electrons heavier are left out.", "These are the figures of the magnetic order that is given, and can change much with that order.", "The remaining notes are on the crystal's structure and ground state.", "r²SCAN puts the magnetic metals Cr, Fe and Co too low in energy beside many of their compounds, so one that has been made can seem unstable, most of all where that element is among its competing phases."], "caution": "The crystal's structure or ground state is in some doubt; see the notes after the results.", "values": {"plasma_frequency_eV": 2.61, "rms_fermi_velocity_1e5_m_per_s": 2.12, "resistivity_times_mean_free_path_1e-16_ohm_m2": 17.5, "lowest_plasma_frequency_eV": 2.0, "highest_plasma_frequency_eV": 2.87, "resistivity_times_mean_free_path_along_best_axis_1e-16_ohm_m2": 15.3, "resistivity_times_mean_free_path_along_worst_axis_1e-16_ohm_m2": 24.8, "spin_polarisation_of_current_percent": -13}, "structure": {"cell": {"a": 4.803, "c": 27.016}, "sites": [["Ti", "6c", 0, 0, 0.1677], ["Ti", "6c", 0, 0, 0.351], ["Ti", "6c", 0, 0, 0.4558], ["Cr", "3a", 0, 0, 0], ["Cr", "18h", 0.165, 0.835, 0.7409]], "relaxed_in": "r²SCAN", "starting_structure": "a calculated one from the Open Quantum Materials Database"}, "ground_state": {"method": "r²SCAN", "program": "dft", "energy_above_hull_meV_per_atom": 137, "magnetic_order": "ferromagnetic", "kind_of_order_is_decided_in_this_method": false}, "notes_on_the_results": {"notes": ["The plasma frequency is 2.87 eV in the ab plane and 2.00 along c, with a root mean square of 2.61.", "The resistivity times λ is 15.3 × 10⁻¹⁶ Ω m² in the ab plane and 24.8 along c, with a harmonic mean of 17.5.", "The mean plasma frequency is 1.72 eV for the majority spin and 1.96 eV for the minority spin, which add in squares. In these sums the two spins have 0.39 and 0.42 states per eV and atom, with root-mean-square velocities of 2.01 and 2.21 × 10⁵ m/s. With one relaxation time, the current's spin polarisation is 13%, in favour of the minority spin.", "The remaining notes are on the crystal's structure and ground state.", "The magnetic order is undecided, since the lowest states are too close to rank with confidence. DFT often gives a metal weak moments that the real one lacks, so this one's may not be real."]}, "run_times": {"this_property": ["r²SCAN single point with band energies, 5 runs (13 atoms, 578 k-points, spin-polarised): from 25 s (bands at 50 k-points) to 67 s (bands at 320 k-points) on 16 vCPUs (AMD EPYC), summing to 3.9 min.", "BoltzTraP2, band interpolation and Boltzmann transport, 3 runs (13 atoms, 28 bands): from 7 s (50 irreducible k-points) to 8 s (319 irreducible k-points) on 4 vCPUs (AMD EPYC), summing to 22 s.", "Together these used 63 vCPU-minutes."]}}